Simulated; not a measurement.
{"formula": "ScCo2RuC", "space_group": "P4/mmm", "property": "magnetic ground state among collinear orders", "method": {"name": "r²SCAN", "program": "dft", "known_error": "On metals of V to Ni other than oxides and halides in our tests, it told rightly whether a magnet has a net moment or is an antiferromagnet in 82 of 96, made strong magnets' net moments 14% too large on average, and gave moments to 13 of 22 that have no magnetic order. Its competing phases and elements may have used any of our builds. Put on one zero, their energies agreed within 0.13 meV per atom in nine of ten, but about one magnetic run in fifty ended in another state."}, "notes": ["The moments are spins alone, and a site's is that within a sphere whose radius is about 0.4 of its atom's shortest bond.", "r²SCAN puts the magnetic metals Cr, Fe and Co too low in energy beside many of their compounds, so one that has been made can seem unstable, most of all where that element is among its competing phases.", "Plain r²SCAN's moments in the antiferromagnetic metals that we tested were about right where the measured ones are large, but 1 to 2 μB too high where those are about 2 μB or less. Plain r²SCAN also gives moments, small or large, to many metals that have no magnetic order."], "caution": "Some of these results are doubtful; see the notes after them.", "structure": {"cell": {"a": 3.838, "c": 4.029}, "sites": [["Sc", "1a", 0, 0, 0], ["Co", "2e", 0, 0.5, 0.5], ["Ru", "1c", 0.5, 0.5, 0], ["C", "1d", 0.5, 0.5, 0.5]], "relaxed_in": "r²SCAN", "starting_structure": "a calculated one from the Open Quantum Materials Database"}, "values": {"magnetic_order": "antiferromagnetic", "kind_of_order_is_decided_in_this_method": true, "net_moment_μB_per_formula_unit": 0.0, "site_moments_μB": {"Co": [1.06, -1.06]}, "list_of_orders": [{"order": "the ground state's order (spins opposed in none of the Co–Co pairs at 2.71 Å, none of the other Co–Co pairs at 3.84 Å and all of the Co–Co pairs at 4.02 Å)", "energy_meV_per_magnetic_atom": -23}, {"order": "parallel spins", "energy_meV_per_magnetic_atom": 0}, {"order": "spins opposed in half of the Co–Co pairs at 2.71 Å, all of the other Co–Co pairs at 3.84 Å and none of the Co–Co pairs at 4.02 Å", "energy_meV_per_magnetic_atom": 38}, {"order": "spins opposed in all of the Co–Co pairs at 2.71 Å, none of the other Co–Co pairs at 3.84 Å and all of the Co–Co pairs at 4.02 Å (0.8 μB on Co)", "energy_meV_per_magnetic_atom": 96}]}, "ground_state": {"method": "r²SCAN", "program": "dft", "energy_above_hull_meV_per_atom": 55}, "notes_on_the_results": {"notes": ["By their coarse meshes of k-points, the list's energies can be several meV off.", "Spins are parallel out to 3.84 Å, and opposed in all of the Co–Co pairs at 4.03 Å and in all at 4.86 Å. The spins form alternating (001) layers, 4.0 Å apart.", "This is the lowest state found from nine collinear starts. The list's distances and energies, per Co, are from rougher runs with fewer k-points, on the structure relaxed from parallel spins. With the two compared states relaxed and with the full k-points, this state lies 23 meV per Co below parallel spins. The list leaves out further states, from +63 up."]}}